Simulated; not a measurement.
{"formula": "Cs4Fe3F10", "space_group": "Cmce", "property": "altermagnetism and spin splitting", "method": {"name": "r²SCAN+U (U = 2.5 eV on Fe)", "program": "dft", "known_error": "Its classing of a given order agreed with a second analysis for all 137 antiferromagnets in our tests, and r²SCAN overstated the largest splitting by 40% in the one metal that we set against photoemission (Yang et al., arXiv:2405.12575)."}, "notes": ["These values belong to the calculated collinear order, which may well not be the real one, and another order would have others.", "The splittings leave out spin–orbit coupling, and are between each band and the same band of the other spin at its k-point. A mean splitting is over a mesh of 251 k-points that is skewed to keep off the planes where symmetry allows no splitting. Bands are paired in order of energy, which understates a splitting where they cross.", "The remaining notes are on the crystal's structure and ground state.", "In our tests on five chlorides and bromides, the gap in r²SCAN with a U was up to 1.5 eV too narrow. We have tested no fluoride, whose gap may be several eV too narrow.", "r²SCAN+U can choose the wrong magnetic order, or give one to a crystal that really has none."], "caution": "Some of these results are doubtful; see the notes after them.", "structure": {"cell": {"a": 6.27, "b": 14.471, "c": 14.219}, "sites": [["Cs", "8f", 0, 0.0385, 0.3613], ["Cs", "8f", 0, 0.2446, 0.1053], ["Fe", "4a", 0, 0, 0], ["Fe", "8f", 0, 0.1252, 0.8468], ["F", "8e", 0.25, 0.3787, 0.25], ["F", "8f", 0, 0.019, 0.1486], ["F", "8f", 0, 0.2423, 0.366], ["F", "16g", 0.2167, 0.101, 0.9657]], "relaxed_in": "r²SCAN+U (U = 2.5 eV on Fe)", "starting_structure": "a measured one from the Crystallography Open Database"}, "values": {"is_altermagnet": true, "largest_spin_moment_within_a_sphere_μB": 3.46, "wave_type": "d", "mean_splitting_in_the_top_1_eV_of_filled_states_eV": 0.0, "mean_splitting_in_the_bottom_1_eV_of_empty_states_eV": 0.0, "largest_splitting_in_those_filled_states_eV": 0.0, "is_clearly_below_other_sorts_of_order": false, "best_other_order_less_best_altermagnet_meV_per_magnetic_atom": 0.0}, "ground_state": {"method": "r²SCAN+U", "program": "dft", "energy_above_hull_meV_per_atom": 8, "magnetic_order": "antiferromagnetic"}, "notes_on_the_results": {"notes": ["In the calculated order, spins are parallel out to 2.83 Å, and opposed in all of the Fe2–Fe2 pairs at 4.17 Å and in none at 5.67 Å. An element's sites are numbered as they come in the structure. The real crystal's pattern can be another.", "It is an altermagnet, of d-wave type. No translation or inversion takes one spin's atoms to the other's, but a twofold rotation does. So the two spins' bands are split, with a sign that changes across two surfaces through Γ. Of the orders that were searched, the best that isn't an altermagnet lies within 0.5 meV per Fe of it, which is too close to rank. That compares the best order of each sort on the structure and k-points of the search's rougher runs, and so leaves out what each gains by relaxing. An order that alternates from cell to cell is no altermagnet. For each of the 5 distinct ways to double the cell, the one that is most like this order was also run, with no atom moved from this order's own relaxed structure. The lowest of those, which alternates across the (010) planes, lies within 0.5 meV per Fe of it, which is too close to rank. The energy that is given for the best other order counts the lowest of the doubled cells too."]}, "run_times": {"this_property": ["r²SCAN+U single point with band energies (34 atoms, 80 k-points, bands at 125 k-points, spin-polarised): 2.1 min on 16 vCPUs (AMD EPYC).", "r²SCAN+U single point, 6 runs (spin-polarised): from 40 s (34 atoms, 48 k-points) to 96 s (68 atoms, 24 k-points) on 16 vCPUs (AMD EPYC), summing to 6.5 min.", "Together these used 2.3 vCPU-hours."]}}